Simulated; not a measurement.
{"formula": "Ba2Co(SeO3)2Cl2", "space_group": "Pnnm", "property": "electronic permittivity and Born charges", "method": {"name": "HSE06 perturbation theory, with the ions held, on the structure from r²SCAN+U (U = 2.3 eV on Co), in its magnetic order and averaged over that order's domains", "program": "dft", "known_error": "In our tests of HSE06 on 15 magnetic insulators, beside four in which it gave no value or didn't finish, the electronic permittivity was typically 6% from the measured one, and no crystal's mean error was much over 10%, except in two compounds of Eu, whose values were 20 and 51% too high."}, "notes": ["The indices and the reflectance, at normal incidence, hold well below the gap and above the vibrations, and the polarisability is by Clausius and Mossotti's relation. A single permittivity is a mean over directions, and the single index and the reflectance follow from the mean electronic permittivity. The principal indices are listed lowest first, and the birefringence is their spread.", "Tensors have x along a and y in the plane of a and b, and a Born tensor is that of the atom at its site's listed position, with a row for each direction of the field. An element's sites are numbered in the structure's order.", "The structure's stability wasn't tested in HSE06.", "The remaining notes are on the crystal's structure and ground state.", "In our tests on oxides, the gap in r²SCAN with a U missed measured ones by 0.5 eV on average, and was about as often too wide as too narrow.", "r²SCAN+U can choose the wrong magnetic order, or give one to a crystal that really has none."], "structure": {"cell": {"a": 6.781, "b": 12.687, "c": 5.398}, "sites": [["Ba", "4g", 0.2981, 0.269, 0], ["Co", "2a", 0, 0, 0], ["Se", "4g", 0.2459, 0.5728, 0], ["Cl", "4g", 0.3218, 0.897, 0], ["O", "4g", 0.0881, 0.6745, 0], ["O", "8h", 0.1005, 0.1086, 0.2599]], "relaxed_in": "r²SCAN+U (U = 2.3 eV on Co)", "starting_structure": "a measured one from the Crystallography Open Database"}, "values": {"electronic_permittivity": 3.28, "refractive_index": 1.81, "principal_refractive_indices": [1.764, 1.823, 1.842], "birefringence": 0.078, "reflectance_below_the_gap": 0.083, "electronic_polarisability_Å3_per_formula_unit": 23.9, "electronic_permittivity_tensor": [[3.32, 0, 0], [0, 3.11, 0], [0, 0, 3.39]], "born_charges_e": [{"site": "Ba", "mean": 2.79, "tensor": [[2.82, 0.11, 0], [-0.07, 2.8, 0], [0, 0, 2.76]]}, {"site": "Co", "mean": 2.4, "tensor": [[2.35, 0.33, 0], [0.02, 2.17, 0], [0, 0, 2.68]]}, {"site": "Se", "mean": 2.52, "tensor": [[2.77, -0.44, 0], [-0.36, 1.78, 0], [0, 0, 2.99]]}, {"site": "Cl", "mean": -1.3, "tensor": [[-1.34, 0.41, 0], [0.31, -1.22, 0], [0, 0, -1.33]]}, {"site": "O1", "mean": -1.7, "tensor": [[-2.11, 1.1, 0], [0.48, -1.69, 0], [0, 0, -1.3]]}, {"site": "O2", "mean": -1.76, "tensor": [[-1.66, 0.12, -0.5], [-0.13, -1.38, -0.17], [-0.72, 0.24, -2.23]]}]}, "ground_state": {"method": "r²SCAN+U", "program": "dft", "energy_above_hull_meV_per_atom": 0, "magnetic_order": "antiferromagnetic"}, "run_times": {"this_property": ["HSE06 single point (52 atoms, 4 k-points, spin-polarised): 35 min on 16 vCPUs (AMD EPYC).", "HSE06 DFPT permittivity and Born charges with their ground state (52 atoms, 4 k-points, further k-points of its own for the field's response, spin-polarised): 8.0 min on 32 vCPUs (AMD EPYC).", "Together these used 13 vCPU-hours."]}}